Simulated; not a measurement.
{"formula": "C5H7Cl2NO2", "space_group": "P2_1/c", "property": "electric field gradients and quadrupole couplings", "method": {"name": "r²SCAN+rVV10", "program": "dft", "known_error": "In our tests on 74 crystals, 83 quadrupole couplings of various elements lay typically 10% from the measured ones, and within 25% four times in five, though small ones can be far off."}, "notes": ["The gradients are for atoms at rest. Vzz is the tensor's principal value of largest size. A coupling is the size of eQVzz/h, for the isotope's tabulated quadrupole moment Q (Stone, IAEA, INDC(NDS)-0833, 2021). A site's number counts its element's sites in the structure's order.", "Our tests had no ²H, and no ¹⁴N in a molecule. Where water or a CH₃, NH₃ or NH₄ group turns, a measured coupling is an average, and can be far smaller.", "The remaining notes are on the crystal's structure and ground state.", "In a crystal of molecules, the gap in r²SCAN+rVV10 was typically 35 to 45% narrower than by G₀W₀ in our tests."], "caution": "Some of these results are doubtful; see the notes after them.", "structure": {"cell": {"a": 7.29, "b": 7.685, "c": 13.623, "beta": 105.48}, "sites": [["C", "4e", -0.0002, 0.1268, 0.331], ["C", "4e", 0.1064, 0.7288, 0.9957], ["C", "4e", 0.1097, 0.238, 0.4014], ["C", "4e", 0.1677, 0.564, 0.1496], ["C", "4e", 0.2218, 0.6126, 0.0641], ["H", "4e", 0.0445, 0.0903, 0.2642], ["H", "4e", 0.1465, 0.1375, 0.041], ["H", "4e", 0.2569, 0.7352, 0.8957], ["H", "4e", 0.2569, 0.4746, 0.2033], ["H", "4e", 0.3513, 0.5642, 0.0494], ["H", "4e", 0.383, 0.5998, 0.8037], ["H", "4e", 0.4979, 0.7376, 0.3559], ["O", "4e", 0.1361, 0.7111, 0.4123], ["O", "4e", 0.4187, 0.6649, 0.8683], ["N", "4e", 0.0558, 0.2135, 0.9847], ["Cl", "4e", 0.321, 0.1786, 0.8913], ["Cl", "4e", 0.3315, 0.0335, 0.1653]], "relaxed_in": "r²SCAN+rVV10", "starting_structure": "a measured one from the Crystallography Open Database"}, "values": {"sites": {"C1": {"Vzz_1e21_V_per_m2": 2.01, "asymmetry": 0.57}, "C2": {"Vzz_1e21_V_per_m2": -2.76, "asymmetry": 0.59}, "C3": {"Vzz_1e21_V_per_m2": -2.58, "asymmetry": 0.43}, "C4": {"Vzz_1e21_V_per_m2": 4.28, "asymmetry": 0.12}, "C5": {"Vzz_1e21_V_per_m2": 1.93, "asymmetry": 0.65}, "H1": {"Vzz_1e21_V_per_m2": 2.78, "asymmetry": 0.08, "isotope": "2H", "quadrupole_coupling_size_MHz": 0.192, "highest_NQR_line_MHz": 0.148}, "H2": {"Vzz_1e21_V_per_m2": 2.36, "asymmetry": 0.18, "isotope": "2H", "quadrupole_coupling_size_MHz": 0.163, "highest_NQR_line_MHz": 0.13}, "H3": {"Vzz_1e21_V_per_m2": 1.41, "asymmetry": 0.18, "isotope": "2H", "quadrupole_coupling_size_MHz": 0.097, "highest_NQR_line_MHz": 0.078}, "H4": {"Vzz_1e21_V_per_m2": 2.78, "asymmetry": 0.04, "isotope": "2H", "quadrupole_coupling_size_MHz": 0.192, "highest_NQR_line_MHz": 0.146}, "H5": {"Vzz_1e21_V_per_m2": 2.82, "asymmetry": 0.07, "isotope": "2H", "quadrupole_coupling_size_MHz": 0.195, "highest_NQR_line_MHz": 0.149}, "H6": {"Vzz_1e21_V_per_m2": 3.37, "asymmetry": 0.11, "isotope": "2H", "quadrupole_coupling_size_MHz": 0.233, "highest_NQR_line_MHz": 0.181}, "H7": {"Vzz_1e21_V_per_m2": 3.25, "asymmetry": 0.11, "isotope": "2H", "quadrupole_coupling_size_MHz": 0.224, "highest_NQR_line_MHz": 0.175}, "O1": {"Vzz_1e21_V_per_m2": 13.7, "asymmetry": 0.16, "isotope": "17O", "quadrupole_coupling_size_MHz": 8.5, "highest_NQR_line_MHz": 2.54}, "O2": {"Vzz_1e21_V_per_m2": -12.4, "asymmetry": 0.78, "isotope": "17O", "quadrupole_coupling_size_MHz": 7.7, "highest_NQR_line_MHz": 2.11}, "N": {"Vzz_1e21_V_per_m2": -3.87, "asymmetry": 0.89, "isotope": "14N", "quadrupole_coupling_size_MHz": 1.91, "highest_NQR_line_MHz": 1.86}, "Cl1": {"Vzz_1e21_V_per_m2": 37.5, "asymmetry": 0.19, "Vzz_axis": "towards a neighbouring C", "isotope": "35Cl", "quadrupole_coupling_size_MHz": 74.2, "highest_NQR_line_MHz": 37.3}, "Cl2": {"Vzz_1e21_V_per_m2": 3.9, "asymmetry": 0.97, "Vzz_axis": "towards a neighbouring H", "isotope": "35Cl", "quadrupole_coupling_size_MHz": 7.71, "highest_NQR_line_MHz": 4.41}}}, "ground_state": {"method": "r²SCAN+rVV10", "program": "dft", "energy_above_hull_meV_per_atom": 184, "magnetic_order": "none"}, "notes_on_the_results": {"notes": ["By Löwdin's projections, Cl1's p orbital along the axis of Vzz holds 1.22 electrons, and the two across it 1.91 each on average; Cl2's p orbital along the axis of Vzz holds 1.82 electrons, and the two across it 1.92 each on average. These counts move charge from anions to cations, so they compare only between sites with like neighbours, and to about 0.03 electron. In our tests such counts followed large changes of a gradient, but not always those of about 10%.", "Where the asymmetry is near 1, Vzz's sign and axis say little."]}, "run_times": {"this_property": ["r²SCAN+rVV10 single point with electric field gradients (68 atoms, 60 k-points): 29 s on 16 vCPUs (Intel Xeon).", "r²SCAN+rVV10 single point (68 atoms, 60 k-points): 67 s on 16 vCPUs (Intel Xeon).", "Together these used 26 vCPU-minutes."]}}